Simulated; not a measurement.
{"formula": "RhGaAl", "space_group": "I4mm", "property": "optical response and colour of a metal", "method": {"name": "r²SCAN", "program": "dft", "known_error": "In our tests on 21 metals, its reflectance near 633 nm missed the measured one by 4 percentage points in the median, but by 19 to 28 in copper, TiN and AuAl₂, and in an earlier test by 38 in VN."}, "notes": ["The spectrum is that of independent particles, without local fields or spin–orbit coupling. The free electrons' damping isn't calculated, but taken as 0.1 eV. The transitions between bands are smeared by 0.1 eV, and their lifetimes, which would smooth peaks and dips, are left out.", "A reflectance is a flat surface's at normal incidence, and the colour is that of its mirror reflection in daylight. They and ε are means over polarisations. The film is free-standing and has that mean ε, and the sunlight is AM1.5G. The sphere is far smaller than the wavelength, and a value for a range is a mean over photon energy. The dip is the lowest clear local minimum from 390 to 750 nm, and its place is only rough.", "The lowest plasmon is taken as the first energy at which ε₁ rises through zero with an ε₂ under 2, or under 5 if that zero is sharp. The strongest peak of energy loss can lie far higher."], "values": {"unscreened_plasma_energy_of_free_electrons_eV": 4.81, "least_unscreened_plasma_energy_over_polarisations_eV": 4.35, "polarisation_of_plasmon_and_onset": "across c", "lowest_plasmon_eV": 1.01, "interband_onset_eV": 1.01, "width_of_clear_window_above_plasmon_eV": 0.0, "reflectance_percent": {"450 nm": 44, "550 nm": 43, "633 nm": 40, "650 nm": 39}, "permittivity_at_633_nm": {"ε1": 14, "ε2": 11}, "dip_in_reflectance": {"wavelength_nm": 660, "reflectance_percent": 39}, "interband_ε2": {"0.5 eV": 0.0, "0.75 eV": 0.03, "1 eV": 0.63, "1.25 eV": 6.0, "1.5 eV": 12, "2 eV": 12, "3 eV": 17, "5 eV": 13}, "colour_CIELAB": {"L*": 71, "a*": 1, "b*": -2, "C*": 2}, "sunlight_absorbed_by_an_opaque_piece_percent": 54, "daylight_through_a_10_nm_film_percent": 29, "width_of_hyperbolic_range_eV": 0.0, "absorption_of_a_small_sphere_in_water_um2_per_um3": {"400 to 700 nm": 8.7, "700 to 1350 nm": 6.6}, "mean_interband_ε2_from_800_to_2500_nm": 3.6}, "structure": {"cell": {"a": 3.208, "c": 8.157}, "sites": [["Rh", "2a", 0, 0, 0], ["Ga", "2a", 0, 0, 0.3352], ["Al", "2a", 0, 0, 0.659]], "relaxed_in": "r²SCAN", "starting_structure": "a calculated one from the Alexandria database"}, "ground_state": {"method": "r²SCAN", "program": "dft", "energy_above_hull_meV_per_atom": 87, "magnetic_order": "none"}, "notes_on_the_results": {"notes": ["The free electrons' plasma energy is 4.81 eV (5.0 across c and 4.3 along c). The plasmon is given for light polarised across c, where the crystal conducts best. With the transitions between bands, the lowest plasmon lies at 1.01 eV, where that polarisation's ε₁ rises through zero and ε₂, with the free electrons' part, is 3.4. With such a loss a zero counts only if its width is under a fifth of its energy, and this one's width is 0.10 eV, which depends on the assumed damping. By axis, the lowest plasmons are: 1.01 eV across c and 0.96 eV along c.", "Up to 8 eV, the mean ε₂ of the transitions between bands has a local peak of 18 at 4.5 eV. For light polarised across c, the ε₂ of the transitions between bands first reaches 1 at 1.01 eV. It stays under 1 from the plasmon up to 1.01 eV, which is a clear window of 0.00 eV, less than the transitions are smeared by.", "At 633 nm, depending on the polarisation, it reflects 38% across c and 45% along c, a contrast of 7 points.", "Between 0.5 and 5 eV, a small sphere of it in water absorbs with its most prominent peak at 0.96 eV, where its cross-section for each volume is 25 μm² per μm³ and ε is −3.6 + 3.3i for the polarisation that absorbs most. By 5 eV that cross-section has risen further, to 41. The sphere's plasmon needs ε₁ near −3.5 and a small ε₂."]}, "run_times": {"this_property": ["r²SCAN single point with independent-particle optics (3 atoms, 1,600 k-points, 800-point k-mesh for the optics, 36 bands, k·p interpolation between the k-points): 15 s on 4 vCPUs (AMD EPYC)."]}}